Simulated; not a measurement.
{"formula": "BaV2SbO8", "space_group": "P-3", "property": "magnetic moments under pressure", "method": {"name": "r²SCAN+U (U = 1 eV on V), from cells of slightly less and more volume with the shape and atoms relaxed, at 0 K", "program": "dft", "known_error": "In our tests of r²SCAN on three strongly magnetic metals, the net moment's fall with pressure was within 12% of the measured one in two of them, but three times too small in YFe₂, and in 29 crystals whose d ln m/d ln V was 1 or more, another meta-GGA found no magnetic order in half, and typically differed by a factor of two in the rest."}, "notes": ["The values leave out spin–orbit coupling.", "The remaining notes are on the crystal's structure and ground state.", "r²SCAN+U can choose the wrong magnetic order, or give one to a crystal that really has none."], "caution": "The crystal's structure or ground state is in some doubt; see the notes after the results.", "structure": {"cell": {"a": 5.353, "c": 7.458}, "sites": [["Ba", "1a", 0, 0, 0], ["V", "2d", "1/3", "2/3", 0.2627], ["Sb", "1b", 0, 0, 0.5], ["O", "2d", "1/3", "2/3", 0.0417], ["O", "6g", 0.0633, 0.3229, 0.3309]], "relaxed_in": "r²SCAN+U (U = 1 eV on V)", "starting_structure": "a calculated one from the Alexandria database"}, "values": {"log_moment_slope_with_log_volume": 1.66, "hydrostatic_bulk_modulus_GPa": 27.8}, "ground_state": {"method": "r²SCAN+U", "program": "dft", "energy_above_hull_meV_per_atom": 97, "magnetic_order": "ferromagnetic", "kind_of_order_is_decided_in_this_method": false}, "notes_on_the_results": {"notes": ["With 2% less and more volume (steps of 0.02 in ln V), and the shape and atoms relaxed, in the same magnetic order, the pressure changes by +0.61 and −0.50 GPa, which is a bulk modulus of 27.8 GPa. Each 1% of volume changes a by 0.47% and c by 0.07%.", "The integral of the spin density's size, which is 0.09 μB per atom, changes by −3.17% when squeezed and by +3.48% when stretched, so d ln m/d ln V is 1.66. The net moment changes by −0.033 and +0.038 μB per formula unit.", "The remaining notes are on the crystal's structure and ground state.", "The magnetic order is undecided, since the lowest states are too close to rank with confidence.", "The crystal comes out as a metal with its U, which suits insulators: a U favours moments, and an order of charges or orbitals that would open a gap can be missed."]}, "run_times": {"this_property": ["r²SCAN+U relaxation in a fixed cell, 7 runs (12 atoms, 486 k-points, spin-polarised): from 28 s (3 steps) to 1.8 min (5 steps) on 16 vCPUs (Intel Xeon), summing to 6.0 min."]}}